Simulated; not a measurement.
{"material": "amorphous Ta₂O₅", "defect": "Sb in place of Ta", "method": "These results are calculated by density functional theory, in the hybrid HSE06 unless a key names another functional. The film is modelled by 6 periodic cells, with no surface, which were chosen from 8 for a low energy and a wide gap. First the learned potential PET-MAD-S 1.6 quenched them from the melt at about 70 K/ps, with springs to keep hot anions from pairing. r²SCAN then aged each by keeping whichever of over 100 local disturbances lowered it, and r²SCAN+rVV10 relaxed it to zero stress. Plain r²SCAN then relaxed its atoms once more. Each site is a random Ta atom of a cell. The film only relaxes about the defect, and isn't melted or annealed with it, so an impurity that was there during growth may be bonded otherwise. Our plane-wave PAW DFT code relaxed each charge at fixed volume and spin, first in r²SCAN (500 eV) from distorted starts and from the neighbouring charges' structures, and then in HSE06 (450 eV) from the best of those, at Γ. Spin–orbit coupling and zero-point motion are left out. Charged cells have Kumagai and Oba's correction, and vertical levels that of Gake et al., both in our own code, with the film's dielectric constants from perturbation theory in r²SCAN, at Γ in one to three of its cells.", "known_error": "In our tests, mostly on vacancies, H and main-group guests in oxides and nitrides, a site's thermodynamic level in HSE06 moved by 0.05 eV in VASP at the same structures (root mean square), by 0.2 in a cell four times as large, and by 0.2 with 60% more starts, which moved a mean of six sites by 0.1. Most hardly moved, and a few by 1 eV or more. Those starts moved HSE06's vertical levels by 0.4 eV, and formation energies in both HSE06 and r²SCAN by 0.2, apart from two sites in Si₃N₄. Where we compared them, HSE06's gaps of such cells lay from about 1.5 eV under measured ones (SiO₂ and AlN) to about 1 over (Nb₂O₅), so whether a level near an edge is in a real film's gap isn't settled.", "check_against_measurements": "In HSE06, eleven vertical levels in amorphous oxides were 0.9 eV from measured absorption, photoemission and detrapping energies (root mean square), which misses our bar of 0.6, though an absorption also has the attraction that these leave out. The error in a change was 1.2 eV, against 2.1 for predicting none. HSE06's thermodynamic levels in two silicate glasses failed against redox potentials in melts: under 80% of pairs were in order, and changes were worse than predicting none. A melt compensates each charge and these cells don't, and the errors follow the defect's charge, by about 1 eV for each unit.", "definitions": "A level is the Fermi level at which two relaxed charges are equal in energy, whatever barrier lies between them. A vertical level keeps the atoms of its first charge, and has no attraction between electron and hole. Each method's edges are its own highest filled and lowest empty levels of the same cell with nothing added. They can be tail states, and they and the film's own traps can lie on the miscoordinated atoms that a fast quench leaves. U is the level at which a charge gains an electron less that at which it loses one. It is given only at sites where every carrier is on or beside the defect, and the spin on the Sb changes in both steps with no bond between anions made or broken, so its mean needn't be the difference of the mean levels. A carrier counts as spread if under about half of it lies in a sphere of 15 atoms' volume. So small a cell can't hold a shallow, hydrogen-like state. A state with no unpaired electron is spin-restricted. Each method has its own state of each charge, which is the lowest that it found, except that one with a spread carrier has to be 0.7 eV lower to count, and one with a carrier trapped elsewhere 0.5 eV. Charges that weren't tried can be lower, as the film itself can trap further carriers. A bond is any contact within 0.45 Å of the covalent radii's sum that no third atom bridges at over 80°. Formation energies have the Fermi level at the method's own valence edge, and exchange atoms with rhombohedral Sb and bcc Ta. They leave out what the glass itself gained, where undoing the defect shows a gain. If the Sb held all the change, its formal valence would be the charge plus 5. An atom's spin or share is that in its Voronoi cell.", "charges_tried": ["+1", "0", "−1", "−2"], "site": "2 of 6", "place_angstrom": [1.78, 3.88, 2.24], "bonds_of_the_Ta_that_was_there_in_r2scan": "O at 1.89, O at 1.92, O at 1.93, O at 2.02, O at 2.03, O at 2.10, O at 2.77 Å", "the_host_cells_atoms_by_number_of_bonds_in_r2scan": {"O": {"2": 39, "3": 36}, "Ta": {"5": 3, "6": 19, "7": 7, "8": 1}}, "structure_before_relaxing_made_from_the_r2scan_host": {"lattice_angstrom": [[10.972, 0.326, 0.178], [0.326, 10.692, 0.306], [0.178, 0.302, 11.403]], "positions_angstrom": {"O1": [9.12, 1.11, 5.41], "O2": [6.64, 9.66, 9.04], "O3": [6.94, 6.23, 7.43], "O4": [2.41, 11.3, 6.2], "O5": [-0.69, 6.85, 5.86], "O6": [0.71, 10.57, 8.87], "O7": [4.7, 2.61, 10.35], "O8": [5.0, 7.22, 8.99], "O9": [5.05, 10.96, 4.93], "O10": [4.13, 5.21, 5.41], "O11": [1.78, 2.2, 9.85], "O12": [7.24, 2.14, 0.61], "O13": [6.12, 8.64, 3.87], "O14": [2.3, 6.56, 7.61], "O15": [3.1, 6.68, 10.69], "O16": [1.21, -0.17, 0.06], "O17": [9.2, 5.9, 4.28], "O18": [11.85, 8.94, 10.78], "O19": [10.72, 2.73, 11.84], "O20": [6.11, 3.66, 3.48], "O21": [3.36, 7.73, 4.37], "O22": [10.75, 1.38, 3.61], "O23": [0.74, 7.41, 3.54], "O24": [1.09, 4.45, 0.43], "O25": [10.9, 8.22, 8.24], "O26": [6.83, 5.93, 4.72], "O27": [7.34, 10.65, 6.46], "O28": [9.76, 2.86, 9.66], "O29": [2.49, 4.42, 9.53], "O30": [5.36, 8.13, 11.57], "O31": [5.08, 6.54, 2.51], "O32": [4.83, 9.87, 7.11], "O33": [9.37, 0.71, 1.64], "O34": [8.5, 4.32, 6.14], "O35": [7.92, 8.31, 6.05], "O36": [9.06, 9.84, 4.25], "O37": [0.17, 4.16, 8.31], "O38": [1.68, 2.04, 1.8], "O39": [10.62, 2.53, 6.91], "O40": [9.73, 5.13, 11.0], "O41": [7.64, 4.14, 8.94], "O42": [5.32, 7.67, 6.09], "O43": [-1.21, 10.54, 10.7], "O44": [2.3, 7.06, 1.43], "O45": [9.37, 5.84, 7.84], "O46": [1.03, 5.11, 5.94], "O47": [9.27, 8.24, 10.52], "O48": [0.05, 4.51, 2.79], "O49": [8.17, 2.11, 7.61], "O50": [3.13, 0.96, 8.37], "O51": [4.05, 9.06, 2.14], "O52": [7.53, 6.54, 10.31], "O53": [1.52, 9.93, 2.88], "O54": [2.13, 5.14, 3.78], "O55": [3.35, 3.11, 3.4], "O56": [2.87, 3.1, 7.06], "O57": [10.34, 6.9, 1.13], "O58": [4.72, 1.64, 1.7], "O59": [1.23, 2.74, 4.7], "O60": [5.44, 5.37, 10.97], "O61": [3.26, 9.29, 9.56], "O62": [6.61, 10.23, 1.36], "O63": [3.38, 4.55, 1.39], "O64": [5.05, 10.72, 10.9], "O65": [4.38, 2.5, 5.35], "O66": [4.72, 4.62, 8.47], "O67": [7.19, 1.25, 9.94], "O68": [7.52, 7.62, 1.45], "O69": [7.94, 5.13, 1.75], "O70": [11.21, 10.17, 6.13], "O71": [0.66, 6.06, 9.71], "O72": [6.82, 1.14, 3.43], "O73": [8.72, 3.01, 3.49], "O74": [9.09, 10.19, 8.16], "O75": [5.35, 1.66, 7.69], "Ta76": [2.46, 8.34, 2.86], "Ta77": [4.45, 6.31, 12.17], "Ta78": [7.82, 4.61, 3.48], "Ta79": [5.12, 9.08, 9.89], "Ta80": [0.24, 5.82, 4.24], "Ta81": [0.33, 6.09, 7.58], "Ta82": [2.77, 3.79, 5.21], "Ta83": [5.98, 8.61, 1.94], "Ta84": [0.95, 6.64, -0.04], "Ta85": [8.39, 6.34, 6.15], "Ta86": [0.42, 0.71, 1.55], "Ta87": [5.6, 1.16, 0.05], "Ta88": [11.29, 4.23, 10.46], "Ta89": [8.83, 1.56, -0.27], "Ta90": [9.37, 9.85, 6.15], "Ta91": [8.78, 6.74, 11.74], "Ta92": [8.68, 1.03, 3.46], "Ta93": [0.26, 1.14, 5.36], "Ta94": [10.26, 9.46, 9.58], "Ta95": [5.11, 2.06, 3.51], "Ta96": [3.45, 2.87, 8.94], "Ta97": [7.32, 11.47, 8.37], "Ta98": [3.45, 6.04, 8.92], "Ta99": [6.5, 5.53, 9.11], "Ta100": [6.09, 9.38, 5.7], "Ta101": [3.84, 0.93, 6.44], "Ta102": [4.97, 6.63, 4.59], "Ta103": [2.15, 10.82, 9.91], "Ta104": [9.28, 3.69, 7.79], "Sb105": [1.78, 3.88, 2.24]}}, "gap_in_hse06_ev": 4.84, "gap_in_r2scan_ev": 3.73, "levels": [{"charges": "+1/0", "above_valence_edge_in_hse06_ev": 0.85, "below_conduction_edge_in_hse06_ev": 4.0, "above_valence_edge_in_r2scan_ev": 0.14, "notes_on_hse06": ["Here the spin changes on the atoms beside the Sb, and hardly on the Sb itself."]}, {"charges": "0/−1", "above_valence_edge_in_hse06_ev": 4.23, "below_conduction_edge_in_hse06_ev": 0.61, "above_valence_edge_in_r2scan_ev": 3.37}, {"charges": "−1/−2", "above_valence_edge_in_hse06_ev": 2.84, "below_conduction_edge_in_hse06_ev": 2.0, "above_valence_edge_in_r2scan_ev": 2.15}, {"charges": "0/−2", "above_valence_edge_in_hse06_ev": 3.54, "below_conduction_edge_in_hse06_ev": 1.31, "above_valence_edge_in_r2scan_ev": 2.76}], "vertical_levels": [{"from_charge": "+1", "to_charge": "0", "above_valence_edge_in_hse06_ev": 2.62, "below_conduction_edge_in_hse06_ev": 2.22}, {"from_charge": "−1", "to_charge": "0", "above_valence_edge_in_hse06_ev": 1.88, "below_conduction_edge_in_hse06_ev": 2.97}, {"from_charge": "−1", "to_charge": "−2", "above_valence_edge_in_hse06_ev": 4.16, "below_conduction_edge_in_hse06_ev": 0.68}, {"from_charge": "−2", "to_charge": "−1", "above_valence_edge_in_hse06_ev": 1.67, "below_conduction_edge_in_hse06_ev": 3.18}], "u_by_charge_in_hse06_ev": {"−1": -1.39}, "states_in_hse06": [{"charge": "+1", "unpaired_electrons": 1, "carriers": "on or beside the defect", "lowest_of_the_charges_tried_at_fermi_levels": "below 0.85 eV", "formation_energy_in_r2scan_ev": 5.9, "correction_included_in_hse06_ev": 0.05, "bonds_of_the_added_Sb": "O at 1.88, O at 1.89, O at 1.98, O at 2.00, O at 2.02, O at 2.02 Å", "atoms_with_most_spin": [{"atom": "O48", "spin": 0.62, "from_the_added_atom_angstrom": 2.0, "bonds": "Sb at 2.02, Ta at 2.04 Å"}, {"atom": "O54", "spin": 0.39, "from_the_added_atom_angstrom": 2.0, "bonds": "Sb at 2.02, Ta at 2.08, Ta at 2.21 Å"}], "other_minima": [{"uncorrected_energy_over_this_in_hse06_ev": 0.2, "unpaired_electrons": 1}], "unpaired_electrons_tried_in_either_method": [1], "starts": {"HSE06": 3, "r²SCAN": 8}, "largest_force_ev_per_angstrom": 0.011, "relaxed_positions_of_atoms_that_moved_over_0.15_angstrom": {"O10": [4.04, 5.23, 5.23], "O38": [1.74, 2.0, 1.67], "O48": [0.19, 4.34, 2.96], "O54": [2.0, 5.12, 3.66], "O63": [3.53, 4.46, 1.3], "Sb105": [1.95, 3.81, 2.12]}}, {"charge": "0", "unpaired_electrons": 0, "lowest_of_the_charges_tried_at_fermi_levels": "above 0.85 eV and below 3.54 eV", "formation_energy_in_r2scan_ev": 6.04, "bonds_of_the_added_Sb": "O at 1.90, O at 1.92, O at 1.94, O at 2.01, O at 2.03, O at 2.06 Å", "unpaired_electrons_tried_in_either_method": [0], "starts": {"HSE06": 1, "r²SCAN": 9}, "largest_force_ev_per_angstrom": 0.018}, {"charge": "−1", "unpaired_electrons": 1, "carriers": "on or beside the defect", "formation_energy_in_r2scan_ev": 9.41, "correction_included_in_hse06_ev": 0.07, "bonds_of_the_added_Sb": "O at 1.94, O at 1.98, O at 2.04, O at 2.05, O at 2.12 Å", "atoms_with_most_spin": [{"atom": "Sb105", "spin": 0.37}, {"atom": "O54", "spin": 0.16, "from_the_added_atom_angstrom": 2.0, "bonds": "Sb at 2.05, Ta at 2.07, Ta at 2.11 Å"}, {"atom": "O38", "spin": 0.15, "from_the_added_atom_angstrom": 2.0, "bonds": "Ta at 1.84, Sb at 1.98 Å"}, {"atom": "O24", "spin": 0.12, "from_the_added_atom_angstrom": 2.1, "bonds": "Ta at 1.99, Sb at 2.12, Ta at 2.15 Å"}], "unpaired_electrons_tried_in_either_method": [1], "starts": {"HSE06": 2, "r²SCAN": 11}, "largest_force_ev_per_angstrom": 0.035, "relaxed_positions_of_atoms_that_moved_over_0.15_angstrom": {"O17": [9.04, 6.49, 4.32], "O20": [6.3, 3.64, 3.54], "O34": [8.7, 4.43, 5.97], "O38": [1.91, 1.82, 1.6], "O48": [-0.65, 4.44, 3.32], "O54": [1.89, 5.07, 3.73], "O58": [4.85, 1.77, 1.69], "O69": [8.05, 5.21, 1.9], "Ta78": [8.26, 4.69, 3.64], "Ta80": [0.09, 5.87, 4.34], "Ta95": [5.25, 2.17, 3.52], "Sb105": [1.86, 3.71, 2.2]}}, {"charge": "−2", "unpaired_electrons": 0, "carriers": "on or beside the defect", "lowest_of_the_charges_tried_at_fermi_levels": "above 3.54 eV", "formation_energy_in_r2scan_ev": 11.56, "correction_included_in_hse06_ev": 0.24, "bonds_of_the_added_Sb": "O at 2.02, O at 2.08, O at 2.08, O at 2.22, O at 2.30 Å", "unpaired_electrons_tried_in_either_method": [0, 2], "starts": {"HSE06": 1, "r²SCAN": 20}, "largest_force_ev_per_angstrom": 0.023, "relaxed_positions_of_atoms_that_moved_over_0.15_angstrom": {"O16": [1.13, -0.3, -0.04], "O17": [9.04, 6.5, 4.34], "O20": [6.34, 3.65, 3.57], "O24": [1.04, 4.52, 0.28], "O34": [8.68, 4.43, 5.98], "O38": [2.05, 1.64, 1.59], "O48": [-0.64, 4.43, 3.43], "O54": [1.96, 5.12, 3.86], "O58": [4.89, 1.79, 1.7], "O59": [1.35, 2.66, 4.79], "O63": [3.38, 4.42, 1.3], "O69": [8.08, 5.22, 1.93], "Ta76": [2.42, 8.2, 2.9], "Ta78": [8.27, 4.7, 3.67], "Ta80": [0.13, 5.85, 4.38], "Ta86": [0.57, 0.63, 1.52], "Ta95": [5.29, 2.18, 3.54], "Sb105": [1.8, 3.61, 2.25]}}]}